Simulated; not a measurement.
{"property": "XPS core-level shifts at a defect", "host": "tetragonal SrTiO₃", "formula": "SrTiO3", "space_group": "I4/mcm", "defect": "Ag on a site of Ti", "symbol": "Ag_Ti(+1)", "charge": 1, "series": ["Core-level shifts of Ag in tetragonal SrTiO₃", "Core-level shifts of the host's atoms around a guest on a site of Ti in tetragonal SrTiO₃"], "method": "Every value is calculated by DFT, and not measured, in the plane-wave PAW program VASP 6.6.1. The cell has 130 sites, on a lattice from r²SCAN in our DFT code, with one mean-value k-point, a cutoff of 410 eV and the PAW files Ag, O, Sr_sv and Ti_sv. The start is the lowest state of this charge in an earlier search of many sites, shapes and spins, in r²SCAN and HSE06. Its relaxation is in the meta-GGA r²SCAN, as a closed shell. That state's bonds, charges and core levels are used to choose at most three atoms, within 5.5 Å of the defect. On that structure, r²SCAN, the screened hybrid HSE06 and the GGA PBEsol give each one's binding energy as the difference of two total energies (ΔSCF), without and with a whole core hole. Its electron leaves the cell, the valence electrons relax, and the atoms and the other core electrons are held. The hole has no spin, and there is no spin–orbit coupling. Such an energy holds a constant of the PAW file, so only its shift is given, from a reference in the same supercell. Our own code aligns each cell with the perfect one by its far atoms' core levels, and takes out the potential of a charged defect's images, as Kumagai and Oba's point charges (Phys. Rev. B 89, 195205) in the crystal's calculated static permittivity. Bader charges are from critic2, with the smooth valence density summed in the whole density's basins, so they can differ from all-electron ones. The warm-ups start from neutral atoms' density, which in a charged cell draws a harmless warning from VASP's mixer (BRMIX).", "definitions": "A positive shift is to a higher binding energy. It's that between two peaks of one sample, with one Fermi level, in the limit of few defects. A defect that moves the Fermi level also moves all the peaks together, which isn't counted. A charged defect's own potential is counted, with no screening by free carriers or by a nearby defect of the other sign. The initial-state part is from the Kohn–Sham core level in the ground state, and the screening part is the rest, which is negative where the electrons screen the hole better than at the reference. The final state is the one that an SCF with a closed shell reached, and there are no satellites, widths or intensities. Few atoms lie beside a dilute defect, so a shift doesn't show that its peak could be seen. A small v is a vacancy.", "lab_check": "This method missed its lab check, whose mark was a mean miss of 25%. On 36 shifts of a host's atom with one or two known bonds changed, r²SCAN's mean miss was 0.63 eV, or 56% of the measured shifts' mean size (59% in HSE06 and 52% in PBEsol). Of the 34 that were measured at 0.3 eV or more, it gave 33 the right sign and 1 almost no shift, but it gave the smaller shift of Si–H in silicon the wrong sign. All are lines of O, C, Si, Ge or As, so no metal's line was checked, and none was measured at a lone defect in a bulk crystal. They are of the same bond at a surface, at an interface or in a film, where its strain, screening and charge differ. Our shift was too large in 13 of the 14 where our defect was charged (mostly O–H), and too small in 15 of the 22 where it was neutral. On 6 shifts between two forms of a guest, mostly in heavily doped or implanted samples, r²SCAN's mean miss was 2.55 eV (89%), with every sign right. Most of that miss is from two shifts in SiO₂ between forms of opposite charge, which it made about 2.5 times too large.", "known_error": "In our tests in r²SCAN, a cell about twice as large moved 35 shifts at 16 charged defects by a mean 0.02 eV (1.5% of their mean size) and at most 0.08, and 12 shifts at 6 neutral ones by a mean 0.04 eV (6%) and at most 0.15, at a deep defect in silicon. A cutoff of 600 eV with harder PAW files for the light elements moved 20 shifts by a mean 0.01 eV (0.7%). Like atoms' core levels in the perfect cells differ by up to 0.04 eV, and mostly by under 0.01, so a shift of under 0.1 eV means little. Searching 47 defects again, with three times the random moves, found a state that was over 0.1 eV lower at 5 of their 154 stable charges (3%), all in oxides.", "notes": ["In the search for starts, the same atoms had a lower state as another defect, so this one is metastable."], "lines": [{"line": "Ag 3d", "atom": "Ag1", "which": "the defect's own Ag", "neighbours_in_r²SCAN": "6 O at 1.98 Å", "Bader_charge_in_r²SCAN_e": 1.5, "against": "the line of Ag_Ti(-3) in the same crystal", "note": "With the hole the lowest empty level lies only 0.03 eV in r²SCAN above the highest filled one, at this k-point, and the far atoms feel only part of the charge that they do of a hole in the perfect crystal (61% in r²SCAN). So some charge may have fallen towards that hole, or another final state may lie close by, and this shift is less sure.", "shift_eV": {"r²SCAN": 5.35, "HSE06": 6.26}, "no_value": {"PBEsol": "With the core hole, the far atoms feel about half of the usual charge or less, by a rough test of ours. So unless a filled defect level is only polarised, the valence band may have given the defect much of an electron, leaving a hole spread over the cell, whose energy this cell can't give."}, "agreement_between_methods": "The two methods agree on the sign. They span 0.91 eV, or 16% of their mean size.", "parts_in_r²SCAN_eV": {"initial_state": 7.48, "screening": -2.13}, "alignment_and_images_included_in_r²SCAN_eV": 0.01, "reference_sites_in_r²SCAN": [{"neighbours": "6 O at 2.20 to 2.22 Å", "Bader_charge_e": 0.76}]}, {"line": "O 1s", "atom": "O3", "which": "the O whose bonds the defect changes most, or one of several such, which is on or near a site of its own, 2.0 Å from the nearest part of the defect", "neighbours_in_r²SCAN": "1 Ag at 1.98 Å, 1 Ti at 2.01 Å and 4 Sr at 2.61 to 2.94 Å", "Bader_charge_in_r²SCAN_e": -1.12, "against": "the line of O on the same kind of site in the perfect crystal", "note": "With the hole the lowest empty level lies only 0.10 eV in r²SCAN and 0.07 eV in PBEsol above the highest filled one, at this k-point, and the far atoms feel only part of the charge that they do of a hole in the perfect crystal (65% in r²SCAN, 67% in HSE06 and 62% in PBEsol). So some charge may have fallen towards that hole, or another final state may lie close by, and this shift is less sure.", "shift_eV": {"r²SCAN": 0.16, "HSE06": 0.25, "PBEsol": 0.17}, "shift_from_the_mean_line_of_all_its_sites_eV": {"r²SCAN": 0.16, "HSE06": 0.25, "PBEsol": 0.16}, "agreement_between_methods": "The three methods agree on the sign. They span 0.09 eV, or 47% of their mean size.", "parts_in_r²SCAN_eV": {"initial_state": 0.68, "screening": -0.52}, "alignment_and_images_included_in_r²SCAN_eV": 0.03, "reference_sites_in_r²SCAN": [{"is_this_atom's": true, "share": 0.67, "neighbours": "2 Ti at 1.96 Å and 4 Sr at 2.67 to 2.85 Å", "Bader_charge_e": -1.31, "shift_from_the_mean_eV": 0.0}, {"share": 0.33, "neighbours": "2 Ti at 1.96 Å and 4 Sr at 2.76 Å", "Bader_charge_e": -1.31, "shift_from_the_mean_eV": 0.01}]}], "structure_in_r²SCAN": {"shape": "One Ag lies on a 6-fold site of Ti, with 6 O at 1.98 Å.", "largest_force_eV_per_Å": 0.03, "nearest_and_most_shifted_atoms": {"columns": "atom, x, y and z (Å from the defect's middle), Bader charge (e), and initial-state shift (eV; Ag 3d, O 1s, Sr 3d and Ti 2p) from its own site in the perfect crystal, or for one of the defect's own atoms from its reference", "rows": ["Ag1 0.000 0.000 0.000 +1.50 +7.48", "O2 -0.066 -0.100 1.973 -1.13 +0.66", "O3 -1.251 1.532 0.033 -1.12 +0.68", "O4 -1.523 -1.257 -0.119 -1.12 +0.67", "O5 0.067 0.102 -1.976 -1.13 +0.68", "O6 1.257 -1.530 -0.032 -1.13 +0.68", "O7 1.529 1.255 0.113 -1.13 +0.68", "Sr8 2.747 0.003 -1.947 +1.63 -0.02", "Sr9 -0.017 -2.765 -1.946 +1.63 -0.02", "Sr10 -2.756 -0.011 1.961 +1.63 -0.02", "Sr11 -0.003 2.758 1.966 +1.63 -0.03", "Sr12 -0.012 2.770 -1.956 +1.63 -0.05", "Sr13 2.754 -0.019 1.988 +1.63 -0.04", "Sr14 -2.775 0.014 -1.967 +1.63 -0.05", "Sr15 -0.008 -2.769 1.978 +1.63 -0.05", "Ti16 2.776 2.813 0.012 +2.29 +0.06", "O17 -4.224 -1.461 -0.020 -1.28 +0.14", "O18 4.229 1.461 0.024 -1.28 +0.14"]}, "references": {"Ag_Ti(-3)": "One Ag lies on a 6-fold site of Ti, with 6 O at 2.20 to 2.22 Å."}, "primitive_cell_Å": ["-5.5178 0.0000 0.0000", "0.0000 -5.5178 0.0000", "2.7589 2.7589 3.9129"], "supercell_matrix": [[-2, 1, 0], [-1, -1, 1], [2, 1, 3]], "nearest_image_Å": 12.3}, "run_times": ["r²SCAN relaxation in VASP, with core levels and a triplet's single point, 2 runs (130 atoms): 1,033 to 1,931 s each on 16 vCPUs (AMD EPYC).", "r²SCAN relaxation of the perfect cell in VASP, with core levels and Bader charges (130 atoms): 259 s on 16 vCPUs (AMD EPYC).", "r²SCAN single point in VASP, and its Bader charges in critic2, 3 runs (130 atoms): 232 to 403 s each on 16 vCPUs (AMD EPYC).", "r²SCAN single points without a core hole and with each, in VASP, from a semilocal warm-up, 3 runs (130 atoms): 551 to 1,113 s each on 16 vCPUs (AMD EPYC, Intel Xeon).", "HSE06 single point without a core hole, in VASP, from a semilocal warm-up, 3 runs (130 atoms): 1,023 to 1,534 s each on 16 vCPUs (AMD EPYC, Intel Xeon).", "HSE06 single point with a core hole, in VASP, from a semilocal warm-up, 5 runs (130 atoms): 908 to 1,512 s each on 16 vCPUs (AMD EPYC, Intel Xeon).", "PBEsol single points without a core hole and with each, in VASP, from a semilocal warm-up, 3 runs (130 atoms): 331 to 1,066 s each on 16 vCPUs (AMD EPYC, Intel Xeon).", "PBEsol single point without a core hole, in VASP, from a semilocal warm-up (130 atoms): 203 s on 16 vCPUs (AMD EPYC)."]}